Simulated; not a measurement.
{"formula": "CeBr2", "space_group": "R3m", "property": "effective masses", "method": {"name": "r²SCAN+rVV10 without spin–orbit coupling or phonons, as the bare bands' conductivity masses, averaged over each edge's carriers at 300 K", "program": "The DFT code and BoltzTraP2 26.3.1"}, "notes": ["A carrier's mass is the harmonic mean over directions.", "The distance to the next band is the least at one k-point, among the states within 0.1 eV of the edge.", "The masses are averaged over magnetic domains.", "A density-of-states mass is that of one band with both spins which would hold as many carriers.", "The moments are held in their order, which a real crystal may have lost at 300 K. Another order, even of nearly the same energy, can halve or double a heavy mass.", "Values are capped at 50 mₑ. A heavier mass is only rough, and the interpolation's noise can make it far too light.", "Coordinates of k are in the reciprocal axes of the conventional cell.", "The remaining notes are on the crystal's structure and ground state.", "r²SCAN leaves the 4f electron of trivalent Ce at the Fermi level, which can make an insulator a metal. A partly filled 4f shell has several states in r²SCAN, and a calculation can end in one that is up to 0.1 eV per atom above the lowest.", "Beside the open 4f shell of trivalent Ce, Eu or Yb, the gap in r²SCAN+rVV10 usually opens at the 4f levels, and was 4 to 8 times too narrow in our tests on five oxides.", "r²SCAN+rVV10 can choose the wrong magnetic order, or give one to a crystal that really has none."], "caution": "Some of these results are doubtful; see the notes after them.", "structure": {"cell": {"a": 4.047, "c": 20.812}, "sites": [["Ce", "3a", 0, 0, 0], ["Br", "3a", 0, 0, 0.2414], ["Br", "3a", 0, 0, 0.4253]], "relaxed_in": "r²SCAN+rVV10", "starting_structure": "a calculated one from the Open Quantum Materials Database"}, "values": {"electron_mass_mₑ": "over 50", "electron_masses_by_direction_mₑ": {"in the ab plane": 38, "along c": "over 50"}, "electron_density_of_states_mass_mₑ": 19, "effective_density_of_conduction_states_at_300_K_per_cm3": 2e+21, "conduction_bottom_at": "zone-boundary point k = (0, 0.5, 1)", "distance_to_the_next_conduction_band_of_its_spin_eV": 0.07, "distance_to_the_conduction_bottom_of_the_other_spin_eV": 0.36, "hole_mass_mₑ": 2.3, "hole_masses_by_direction_mₑ": {"in the ab plane": 1.5, "along c": "over 50"}, "hole_density_of_states_mass_mₑ": 3.5, "effective_density_of_valence_states_at_300_K_per_cm3": 1.6e+20, "valence_top_at": "near k = (0.29, 0.29, 1.35)", "distance_to_the_next_valence_band_of_its_spin_eV": 0.47, "distance_to_the_valence_top_of_the_other_spin_eV": "over 3"}, "ground_state": {"method": "r²SCAN+rVV10", "program": "dft", "energy_above_hull_meV_per_atom": 5, "magnetic_order": "ferromagnetic", "kind_of_order_is_decided_in_this_method": false}, "notes_on_the_results": {"notes": ["Electrons, whose edge lies at the zone-boundary point k = (0, 0.5, 1): 38.4 mₑ in the ab plane and 200 along c, with a harmonic mean of 52. Their density-of-states mass, that of one band with both spins which would hold as many carriers as all their valleys do, is 18.6 mₑ. At the edge's own wavevector, the next band of its spin lies 0.22 eV higher. Among the states within 0.1 eV of the edge, that vertical distance falls to about 0.07 eV. The other spin's edge lies about 0.36 eV higher.", "Holes, whose edge lies at a point near k = (0.29, 0.29, 1.35): 1.54 mₑ in the ab plane and 75 along c, with a harmonic mean of 2.29. Their density-of-states mass, that of one band with both spins which would hold as many carriers as all their valleys do, is 3.50 mₑ. At the edge's own wavevector, the next band of its spin lies 0.60 eV lower. Among the states within 0.1 eV of the edge, that vertical distance falls to about 0.47 eV. The other spin's edge lies about 3.37 eV lower.", "HSE06 puts the valence top at zone-boundary point k = (0, 0, 1.5), so the holes' masses may differ from these.", "HSE06 puts the conduction bottom in the other spin, so the electrons' masses may differ from these.", "The gap of these bands, 0.47 eV, is well under HSE06's, 1.05, so their edges may be other states than the real ones, or have other shapes.", "The conduction band may be cerium's 4f, which r²SCAN misplaces.", "The remaining notes are on the crystal's structure and ground state.", "The magnetic order is undecided, since the lowest states are too close to rank with confidence.", "A distortion to a lower symmetry strains the crystal by up to 0.7%, which is averaged out in the structure that is given."], "on_the_method": {"known_error": "We have no test on magnets or on bands as narrow as its electrons', whose masses depend strongly on the functional, and whose real carriers often hop as small polarons."}}, "run_times": {"this_property": ["r²SCAN+rVV10 single point with band energies, 5 runs (3 atoms, 405 k-points, spin-polarised): from 22 s (bands at 141 k-points) to 72 s (bands at 293 k-points) on 16 vCPUs, summing to 3.8 min.", "r²SCAN+rVV10 single point with band energies (3 atoms, 405 k-points, bands at 1 k-point, spin-polarised): 4.0 min on 4 vCPUs (Intel Xeon).", "BoltzTraP2, band interpolation and Boltzmann transport (3 atoms, 6 bands, 647 irreducible k-points): 13 s on 4 vCPUs (AMD EPYC).", "Together these used 77 vCPU-minutes."]}}